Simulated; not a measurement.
{"formula": "MgZn2O3", "space_group": "Imm2", "property": "relaxed structure and formation energy", "method": {"name": "r²SCAN", "program": "dft", "known_error": "On oxides and halides in our tests, it missed measured formation enthalpies by 0.07 eV per atom and volumes by 1% on average. Its competing phases and elements may have used one too. Put on one zero, their energies agreed within 0.13 meV per atom in nine of ten, but about one magnetic run in fifty ended in another state."}, "notes": ["A learned potential took the relaxation's first steps, and DFT finished it. No distortion of lower symmetry was looked for, except any that an order of spins or orbitals brings, so the crystal may be unstable against one.", "The hull is built from a list of measured and predicted phases of these elements, in the same method. Most of those were relaxed by a learned potential and then loosely by DFT, which in a few left the potential's cell as it was.", "A label such as O1 counts that element's sites, in the structure's order.", "The formation energy is relative to hcp Mg, hcp Zn and O₂ molecules.", "The gap of an oxide of Zn, Cd, In or tetravalent Sn in r²SCAN is often half the real one."], "values": {"formation_energy_eV_per_atom": -2.035, "energy_above_hull_meV_per_atom": 47, "cohesive_energy_eV_per_atom": 4.23, "band_gap_eV": 1.99, "gap_is_direct": true, "least_direct_gap_eV": 1.99, "density_g_per_cm3": 4.76, "volume_Å3_per_atom": 11.8, "magnetic_order": "none", "dimensions_of_bonding": 3, "is_polar": true, "nearest_neighbours_Å": {"Mg–O": 1.96, "Zn–O": 1.97}, "neighbours": {"Mg": "4 O (2 at 1.96 and 2 at 1.97 Å) [MgO₄ tetrahedron]", "Zn": "4 O (2 at 1.97 and 2 at 1.98 Å) [ZnO₄ tetrahedron]", "O1": "2 Mg at 1.96 Å and 2 Zn at 1.97 Å", "O2": "1 Mg at 1.97 Å and 3 Zn (1 at 1.97 and 2 at 1.98 Å)"}, "shortest_distances_of_other_pairs_Å": {"Mg–Zn": 3.2, "Zn–Zn": 3.22, "Mg–Mg": 3.23}, "lowest_mixture_of_other_formulas": [{"formula": "ZnO", "space_group": "P6_3mc", "share_of_atoms": 0.667, "formation_energy_eV_per_atom": -1.636, "structure_is_from": "the Materials Project"}, {"formula": "MgO", "space_group": "Fm-3m", "share_of_atoms": 0.333, "formation_energy_eV_per_atom": -2.973, "structure_is_from": "the Materials Project"}], "energy_above_that_mixture_meV_per_atom": 47}, "measured": ["Measured on MgZn2O3 (alloy, P63mc): band gap 3.99 eV (film, optical transmission)."], "structure": {"cell": {"a": 3.231, "b": 9.662, "c": 4.536}, "sites": [["Mg", "2a", 0, 0, 0], ["Zn", "4d", 0, 0.3333, 0.9961], ["O", "2b", 0, 0.5, 0.7443], ["O", "4d", 0, 0.1656, 0.7481]], "relaxed_in": "r²SCAN", "before_relaxation": {"source": "a calculated one from the Alexandria database", "space_group": "Imm2", "cell": {"a": 3.278, "b": 9.805, "c": 4.608}, "sites": [["Mg", "2a", 0, 0, 0], ["Zn", "4d", 0, 0.3335, 0.9957], ["O", "2b", 0, 0.5, 0.7425], ["O", "4d", 0, 0.1652, 0.7486]]}}, "notes_on_the_results": {"notes": ["Through its 4 O, Mg shares corners with 2 Mg (Mg–O–Mg 111°) and 10 Zn. Through its 4 O, Zn shares corners with 5 Mg and 7 Zn (Zn–O–Zn 109°).", "Another structure of this formula, one from Alexandria in space group Cc, is level with the crystal, and has nearly the same volume.", "No moments survive from a start with parallel spins.", "The band gap is direct, at Γ."]}, "run_times": {"relaxation_and_ground_state": ["The learned potential PET-MAD, first guess at the structure, which DFT may not use (6 atoms): 18 s on 4 vCPUs (AMD EPYC).", "r²SCAN single point, 2 runs (6 atoms): 6 s (128 k-points, spin-polarised) and 8 s (540 k-points) on 4 vCPUs (AMD EPYC).", "r²SCAN relaxation (6 atoms, 128 k-points, 5 steps): 6 s on 4 vCPUs (AMD EPYC).", "r²SCAN single point with band energies, 2 runs (6 atoms, 128 k-points): 6 s (bands at 4 k-points) and 11 s (bands at 162 k-points) on 4 vCPUs (AMD EPYC).", "Together these used 3.7 vCPU-minutes."]}}